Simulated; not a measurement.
{"material": "A free film of antipolar orthorhombic (Pbca) ZrO2 with (100) faces, 2 layers of cations thick, at its crystal's own lattice, bare", "series": ["A free film of ZrO2 with faces that come from the fluorite cube's {100}, 2 layers of cations thick, at its crystal's own lattice, bare. What changes is the phase and its face.", "A free film of antipolar orthorhombic (Pbca) ZrO2 with (100) faces, at its crystal's own lattice, bare. What changes is the thickness.", "A free film of a compound in the phase antipolar orthorhombic (Pbca) with (100) faces, 2 layers of cations thick, at its crystal's own lattice, bare. What changes is the compound."], "method": "Plane-wave PAW DFT in VASP 6.6.1, with static nuclei and a 600 eV cutoff, on a neutral periodic film of Zr4O8 with 14 Å of vacuum and a dipole correction. It was cut from the crystal's r²SCAN+rVV10 structure (indexed on a cell of 10.068, 5.263 and 5.085 Å at 90.0°, 90.0° and 90.0°), with a face of 5.085 × 5.263 Å at 90.0°. Energies are on a 2×2 k-mesh that is shifted off Γ. Levels are on a 2×2 one with Γ, which can miss a band's edge, and so are HSE06's energies, as differences from r²SCAN+rVV10's. One-shot HSE06 is HSE06's energy and levels on r²SCAN+rVV10's orbitals, without self-consistency. There is no vibrational energy, substrate or electrode. The learned potential PET-MAD, with an electrostatic term of ours, relaxed 154 arrangements of a face on 1 cut between the layers of cations, with the inside held, and then 18 whole films. It also relaxed 11 starts made from the forms that like films take at another thickness or strain, in a smaller cell or in a like compound. With steps from PET-MAD, r²SCAN+rVV10 relaxed 3 structures, and this is the lowest that keeps the phase. The others ended +0.08 and -1.25 eV from it. No larger cell was searched, and no other phase unless this film or a like one fell into it. Every atom was free, with no symmetry. The other functionals' values are single points on that structure and on its crystal's. By our own marks, a film keeps its phase if at most a twentieth of its middle layers' bonds break, as few are new, and as vectors they lie within 0.35 Å of the crystal's on average. A bond that moves by over 1.2 Å counts as broken.", "known_errors": ["r²SCAN+rVV10's bare surface energies, as means over Wulff shapes, against 17 measured on oxides, nearly all by calorimetry on powders: 28% off on average (our mark is 25%), and 7 are too large in size; the changes between them are 79% off (mark 50%), and 37 of 49 go the right way. This missed our marks. The measurements disagree too: monoclinic ZrO2 has 3.45 J/m² by its heat of solution (Radha et al., 2009), and 1.93 by that of adsorbing water (Drazin and Castro, 2015).", "r²SCAN+rVV10's shifts of the outer atoms, against 18 from diffraction on TiO2, Al2O3, MgO and ZnO: 64% off on average (our mark is 40%), and 12 are too large in size; 16 of 18 have the right sign. This missed our marks.", "The crystals' ionisation energies in HSE06, one-shot or self-consistent, against 9 from photoemission on oxides and GaN: 7% off on average (our mark is 10%), and 3 are too large in size; the changes between them are 71% off (mark 50%), and 24 of 27 go the right way. This missed our marks.", "A search with twice the effort, from another seed, found a lower form, by over 0.02 J/m², in 0 of 40 bare films that keep their phase. The largest gain was 0.00 J/m², or 0% of their mean surface energy.", "The records give the forms so found, but a film with no such start may have missed as much.", "In PBEsol, Quantum ESPRESSO's energies for each area differ from VASP's by 1.1% on average, in 82 of our bare films.", "On average over the 319 of our bare ZrO2 films that had both, one-shot HSE06 differs from self-consistent HSE06 by 0.2% in the energy for each area, +0.05 eV (+0.6%) in the ionisation energy and +0.12 eV (+2.4%) in the gap."], "doubts": ["Some of these results are doubtful; see the notes after them."], "thickness_at_the_crystal's_density_nm": 0.5, "r²SCAN+rVV10_phase": "Of the 16 bonds that its middle has as cut, it has broken 0, and it has made 0 new. As vectors they lie 0.28 Å from the crystal's. The coordination there is 5.3. So it keeps its phase. It is only metastable, as another film that was found lies 1.25 eV a cell (314 meV per cation) lower in r²SCAN+rVV10, at the same lattice. Of the 16 bonds that that one's middle has as cut, it has broken 6, and it has made 0 new. As vectors they lie 0.80 Å from the crystal's. The coordination there is 4.7. So it has left its phase, as it was cut.", "energies": {"about": "The film's energy over that of its crystal, for the area of its two faces, so it's their mean.", "surface_energy_J_per_m2": {"r²SCAN+rVV10": 1.948, "r²SCAN": 1.726, "PBEsol": 1.569, "LDA": 1.787, "one-shot HSE06": 1.587, "HSE06": 1.584, "spread_as_percent_of_the_main_value": 19}, "the_compound's_usual_phase": "monoclinic (P2₁/c)", "the_film's_energy_over_that_phase's_crystal_meV_per_cation": {"r²SCAN+rVV10": 1647.9, "r²SCAN": 1481.2, "PBEsol": 1351.5, "LDA": 1518.7, "one-shot HSE06": 1380.0, "HSE06": 1378.2}, "its_own_crystal's_part_of_that_meV_per_cation": {"r²SCAN+rVV10": 21.0, "r²SCAN": 39.8, "PBEsol": 41.0, "LDA": 26.4, "one-shot HSE06": 54.5, "HSE06": 55.1}}, "r²SCAN+rVV10_stress": {"about": "The film's stress beyond its crystal's, as the mean of its two faces. It's positive where a face would shrink, and x is along the cell's first axis.", "surface_stress_N_per_m": {"xx": -3.74, "yy": -0.2, "xy": 0.0}}, "levels_eV": {"the_top's_vacuum_over_the_bottom's": {"r²SCAN+rVV10": 0.0, "r²SCAN": 0.0, "PBEsol": 0.0, "LDA": 0.0, "HSE06": 0.0}, "about_the_edges": "Against the vacuum beside each face. The film's own edges are its last filled and first empty levels, wherever in the film they lie. The crystal's edges are those of the bulk, placed by the mean potential at the middle layers' cations, so they leave out surface states and confinement.", "the_film's_own_edges": {"r²SCAN+rVV10": {"top": {"ionisation_energy": 7.47, "electron_affinity": 3.32}, "bottom": {"ionisation_energy": 7.47, "electron_affinity": 3.31}, "gap": 4.16}, "one-shot HSE06": {"top": {"ionisation_energy": 8.22, "electron_affinity": 2.92}, "bottom": {"ionisation_energy": 8.22, "electron_affinity": 2.92}, "gap": 5.3}, "HSE06": {"top": {"ionisation_energy": 8.21, "electron_affinity": 3.0}, "bottom": {"ionisation_energy": 8.21, "electron_affinity": 3.0}, "gap": 5.21}}, "the_crystal's_edges": {"r²SCAN+rVV10": {"top": {"ionisation_energy": 7.29, "electron_affinity": 2.93}, "bottom": {"ionisation_energy": 7.29, "electron_affinity": 2.93}, "gap": 4.35}, "one-shot HSE06": {"top": {"ionisation_energy": 8.06, "electron_affinity": 2.48}, "bottom": {"ionisation_energy": 8.05, "electron_affinity": 2.48}, "gap": 5.57}, "HSE06": {"top": {"ionisation_energy": 8.06, "electron_affinity": 2.58}, "bottom": {"ionisation_energy": 8.06, "electron_affinity": 2.58}, "gap": 5.48}}}, "r²SCAN+rVV10_structure": {"about": "Coordinations are Hoppe's effective ones, with their weighted bond lengths. An anion's charge is Bader's, with its hydrogens'. A face's anions are those down to 1.2 Å under its outer layer of cations.", "space_group_within_0.05_A": "P2_1/c", "its_cut_leaves_two_like_faces": true, "the_crystal": {"coordination": 6.8, "bond_A": 2.151, "bader_charge_e": 2.68, "anions": ["8 O on 3 cations at 2.12 Å, -1.33 e", "8 O on 4 cations at 2.19 Å, -1.35 e"]}, "layers_of_cations_from_the_top": {"coordination": [5.3, 5.3], "bond_A": [2.076, 2.076], "bader_charge_e": [2.57, 2.57]}, "spacings_between_them_A": [2.167], "their_changes_from_the_crystal's_percent": [-6.8], "each_face's_anions_and_any_foreign_ones_inside": {"top": ["2 O on 2 cations at 1.97 Å, -1.21 e", "2 O on 4 cations at 2.20 Å, -1.35 e"], "bottom": ["2 O on 2 cations at 1.97 Å, -1.21 e", "2 O on 4 cations at 2.20 Å, -1.35 e"]}, "cell_A": [[5.085, 0.0, 0.0], [0.0, 5.263, 0.0], [0.0, 0.0, 18.2]], "fractional_positions": {"O": "0.5821 0.3382 0.6152; 0.0822 0.1624 0.6151; 0.5157 0.7619 0.5217; 0.0157 0.7387 0.5217; 0.9846 0.2620 0.4783; 0.4846 0.2387 0.4783; 0.4180 0.6623 0.3849; 0.9180 0.8383 0.3848", "Zr": "0.2596 0.4287 0.5595; 0.7596 0.0720 0.5595; 0.2406 0.9287 0.4405; 0.7406 0.5720 0.4405"}}, "notes_on_the_results": {"doubts": ["Any faces with which it leaves its phase are passed over, so its faces needn't be those that it has at other thicknesses.", "No barrier towards the lower film was calculated, so this one may only rest on a shoulder on the way there."]}, "run_times": ["a crystal's r²SCAN+rVV10 relaxation in VASP, with steps from PET-MAD, 10 runs (12 to 24 atoms): 274 to 1,537 s each on 16 vCPUs (AMD EPYC, Intel Xeon).", "a search of the faces with the learned potential PET-MAD, 2 runs (12 atoms): 112 to 130 s each on 16 vCPUs (Intel Xeon).", "a film's r²SCAN+rVV10 relaxation in VASP, with steps from PET-MAD, 3 runs (12 atoms): 174 to 246 s each on 8 vCPUs (AMD EPYC).", "relaxations with the learned potential PET-MAD, 3 runs (12 atoms): 20 to 29 s each on 8 vCPUs (AMD EPYC).", "a film's single points in VASP, in r²SCAN+rVV10, r²SCAN, PBEsol and the LDA, with Bader's charges by critic2 (12 atoms): 165 s on 8 vCPUs (AMD EPYC).", "a film's one-shot HSE06 single point in VASP, after one in r²SCAN+rVV10 (12 atoms): 104 s on 16 vCPUs (Intel Xeon).", "a film's HSE06 single point in VASP, after one in r²SCAN+rVV10 (12 atoms): 275 s on 16 vCPUs (AMD EPYC).", "a crystal's single points in VASP, in r²SCAN+rVV10, r²SCAN, PBEsol and the LDA, with Bader's charges by critic2 (24 atoms): 333 s on 8 vCPUs (AMD EPYC).", "a crystal's one-shot HSE06 single point in VASP, after one in r²SCAN+rVV10, 2 runs (24 atoms): 216 to 330 s each on 16 vCPUs (AMD EPYC).", "a crystal's HSE06 single point in VASP, after one in r²SCAN+rVV10, 3 runs (12 to 24 atoms): 1,148 to 4,087 s each on 32 vCPUs (AMD EPYC).", "a crystal's single points in VASP, in r²SCAN+rVV10, r²SCAN, PBEsol and the LDA, with Bader's charges by critic2, 2 runs (12 to 24 atoms): 179 to 523 s each on 16 vCPUs (AMD EPYC).", "a crystal's one-shot HSE06 single point in VASP, after one in r²SCAN+rVV10 (12 atoms): 197 s on 8 vCPUs (AMD EPYC).", "a crystal's r²SCAN+rVV10 relaxation in VASP, with steps from PET-MAD, 2 runs (12 atoms): 330 to 446 s each on 8 vCPUs (Intel Xeon)."]}